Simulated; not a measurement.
{"material": "amorphous Ta₅₈Ti₄₂ oxide", "family": "optical oxide films and glasses", "design": {"base": "Ta", "second": "Ti", "second_percent": 42, "third": null, "third_percent": 0, "fourth": null, "fourth_percent": 0}, "nominal_atomic_percent": {"O": 69.6, "Ta": 17.63, "Ti": 12.77}, "method": "One cell of this glass, which learned potentials quenched from the melt and DFT then relaxed. One cell's values scatter about the glass's. Springs kept the hot anions from pairing. So fast a quench leaves more disorder than a real glass has, and the composition may really crystallise or unmix. VASP then calculated the cells in r²SCAN+rVV10 at one k-point, without spin. A cell counts as relaxed if no force is over 0.15 eV/Å. A learned potential proposes how the ions follow a strain or a field, and directions in which it slides are pinned. That can leave one cell's modulus a fifth too high. The moduli are Voigt's averages, an upper bound. Neighbours are counted within 1.32 times the cation's usual distance to its three nearest anions, and their means are over the cations. The mean bond length averages each kind of bond's median. The formation energy is from the elements' crystals and molecules, whose runs had their own cutoff and k-meshes, with no correction. The electrons' responses are plain r²SCAN's. The spectrum is of independent electrons on a finer mesh, with the empty bands raised by HSE06's shift. Tauc's line is fitted where α is 30,000 to 200,000 per cm, and no gap is given where it ends well below the cells' lowest transitions. The index is at 633 nm, from ε∞ in a finite field, with that spectrum's dispersion.", "check_against_measurements": {"summary": "Against measurements on dense films and bulk glasses of oxides and oxynitrides, this method's mean error, and its root-mean-square error in a change, were: density 1% low and 5% (45 cases); Young's modulus 18% low and 21% (29 cases); index 1% high and 3% (34 cases); dielectric constant κ 3% low and 37% (76 cases); Tauc gap 13% low and 23% (31 cases, and 1 with no value). Over amorphous materials of all sorts, they were 1% high and 2% for 50 bond lengths, and 1% high and 13% for 53 coordination numbers. No formation energy or thermal conductivity was compared.", "properties": {"density": {"bar": "met", "least_change_taken_as_resolved": "12%"}, "Young's modulus": {"bar": "missed, with an error in a change of 21% (23% among films), against a bar of 11% and 64% for predicting no change", "least_change_taken_as_resolved": "26%"}, "refractive index": {"bar": "missed, with an error in a change of 4.1% among films, against a bar of 3.5% and 19% for predicting no change", "least_change_taken_as_resolved": "7%"}, "dielectric constant κ": {"bar": "missed, with an error in a change of 37% (45% among films), against a bar of 15% and 90% for predicting no change", "least_change_taken_as_resolved": "57%"}, "Tauc gap": {"bar": "missed, with an error in a change of 23%, against a bar of 9% and 39% for predicting no change", "least_change_taken_as_resolved": "26%"}, "mean bond length": {"bar": "missed, with an error in a change of 2.7% among films, against a bar of 2% and 22% for predicting no change", "least_change_taken_as_resolved": "4%"}, "mean coordination number": {"bar": "missed, with an error in a change of 13% (15% among films), against a bar of 10% and 69% for predicting no change", "least_change_taken_as_resolved": "17%"}}}, "atoms_in_the_cell": {"O": 71, "Ta": 18, "Ti": 13}, "density_g_per_cm3": 6.318, "youngs_modulus_gpa": 90.12, "mean_coordination": 5.742, "mean_bond_length_angstrom": 1.949, "formation_energy_ev_per_atom": -3.11, "static_dielectric_constant": 24.445, "refractive_index": 2.229, "tauc_gap_ev": 4.25, "bulk_modulus_gpa": 87.092, "shear_modulus_gpa": 33.942, "electronic_dielectric_constant": 4.724, "hse06_gap_between_levels_at_gamma_ev": 4.206, "failures": [], "structure_from_the_learned_potential": {"cubic_cell_side_angstrom": 10.993, "positions_angstrom": {"O": [[5.307, 4.449, 2.248], [0.663, 8.374, 4.418], [2.714, 1.98, 7.021], [0.456, 1.041, 9.169], [3.655, 3.142, 4.463], [3.832, 6.131, 4.031], [3.139, 10.857, 8.398], [10.248, 8.129, 7.122], [3.716, 6.101, 0.911], [10.13, 3.094, 4.142], [0.125, 7.866, 1.792], [9.626, 5.614, 2.479], [0.581, 5.614, 0.326], [8.167, 1.698, 8.379], [9.933, 1.289, 1.749], [5.44, 2.479, 6.898], [4.079, 4.712, 6.803], [1.774, 6.755, 6.232], [1.134, 4.191, 5.538], [4.322, 10.761, 0.43], [2.496, 1.463, 10.848], [9.306, 8.914, 4.483], [8.948, 4.74, 10.714], [1.426, 9.389, 6.823], [6.466, 1.236, 0.269], [7.046, 2.305, 2.537], [0.526, 2.97, 0.268], [1.717, 3.435, 8.925], [4.311, 1.885, 9.193], [9.39, 10.688, 6.425], [2.141, 4.427, 2.057], [2.725, 8.096, 8.512], [6.051, 10.935, 8.362], [10.328, 10.484, 0.117], [10.039, 3.541, 8.867], [6.529, 6.897, 3.561], [4.87, 5.835, 9.592], [0.255, 8.532, 9.405], [9.272, 7.546, 10.779], [6.297, 3.824, 4.778], [0.31, 0.154, 4.773], [8.675, 9.717, 8.934], [9.9, 6.115, 4.935], [2.089, 7.755, 0.17], [5.21, 8.178, 1.951], [4.052, 2.045, 1.968], [3.729, 10.197, 2.896], [4.389, 8.458, 10.582], [3.918, 3.536, 0.114], [8.79, 1.888, 10.766], [7.449, 9.095, 6.515], [1.283, 1.798, 2.73], [6.546, 3.709, 10.352], [10.544, 6.117, 8.604], [7.669, 7.188, 8.649], [8.748, 0.569, 3.711], [1.894, 5.926, 9.054], [0.982, 6.115, 3.434], [6.403, 9.596, 4.146], [4.92, 8.49, 7.647], [6.756, 6.054, 0.922], [1.754, 10.049, 0.872], [8.53, 7.833, 2.27], [7.402, 4.209, 7.815], [7.423, 10.246, 1.756], [3.571, 8.728, 5.212], [5.305, 1.072, 4.085], [2.619, 7.899, 2.608], [7.117, 0.576, 6.01], [4.214, 10.839, 6.167], [6.248, 6.194, 6.255]], "Ta": [[1.028, 7.321, 7.959], [2.186, 2.726, 1.353], [0.422, 4.645, 9.648], [10.813, 9.508, 5.814], [10.105, 7.441, 3.403], [7.925, 1.016, 1.519], [5.979, 4.274, 6.553], [8.194, 3.379, 9.367], [4.641, 1.555, 0.041], [7.843, 10.987, 7.777], [8.62, 6.145, 0.906], [3.445, 9.223, 1.156], [1.84, 6.323, 1.561], [6.524, 7.711, 7.277], [5.352, 2.825, 3.376], [2.826, 3.542, 6.039], [2.507, 7.381, 4.561], [10.567, 1.391, 3.564]], "Ti": [[6.831, 8.59, 2.627], [2.147, 1.632, 8.953], [3.542, 7.057, 9.95], [5.245, 4.808, 0.068], [0.376, 9.012, 0.246], [7.966, 10.438, 4.973], [9.326, 8.008, 8.982], [5.157, 6.298, 2.683], [10.876, 4.802, 4.303], [3.3, 9.474, 7.274], [10.552, 1.31, 10.764], [4.732, 0.968, 7.596], [4.661, 10.397, 4.358]]}}, "structure_relaxed_by_dft": {"cubic_cell_side_angstrom": 10.964, "positions_angstrom": {"O": [[5.242, 4.438, 2.235], [0.66, 8.338, 4.402], [2.751, 1.887, 6.96], [0.45, 1.033, 9.124], [3.642, 3.182, 4.493], [3.836, 6.091, 4.052], [3.113, 10.821, 8.381], [10.223, 8.104, 7.105], [3.685, 6.093, 0.845], [10.1, 3.09, 4.17], [0.131, 7.812, 1.782], [9.594, 5.595, 2.478], [0.554, 5.62, 0.273], [8.168, 1.687, 8.372], [9.938, 1.341, 1.735], [5.41, 2.483, 6.835], [4.094, 4.731, 6.84], [1.768, 6.725, 6.229], [1.141, 4.181, 5.585], [4.276, 10.757, 0.393], [2.483, 1.46, 10.784], [9.28, 8.899, 4.485], [8.782, 4.682, 10.758], [1.427, 9.353, 6.808], [6.471, 1.137, 0.269], [7.01, 2.305, 2.518], [0.574, 3.025, 0.179], [1.741, 3.416, 8.707], [4.312, 1.883, 9.149], [9.373, 10.668, 6.415], [2.134, 4.452, 2.02], [2.702, 8.11, 8.533], [6.042, 10.896, 8.335], [10.273, 10.469, 0.11], [9.982, 3.577, 8.879], [6.51, 6.885, 3.562], [4.902, 5.822, 9.549], [0.245, 8.511, 9.403], [9.24, 7.491, 10.756], [6.323, 3.83, 4.738], [0.328, 0.142, 4.747], [8.653, 9.66, 8.906], [9.859, 6.116, 4.948], [2.1, 7.785, 0.162], [5.172, 8.157, 1.963], [4.061, 2.034, 1.95], [3.711, 10.181, 2.878], [4.424, 8.44, 10.578], [3.841, 3.536, 0.098], [8.759, 1.884, 10.759], [7.404, 9.093, 6.484], [1.309, 1.853, 2.724], [6.434, 3.596, 10.371], [10.532, 6.104, 8.589], [7.653, 7.131, 8.622], [8.739, 0.584, 3.667], [1.931, 5.911, 9.026], [0.962, 6.079, 3.441], [6.382, 9.586, 4.121], [4.89, 8.413, 7.669], [6.673, 6.058, 0.942], [1.711, 10.049, 0.932], [8.508, 7.804, 2.277], [7.342, 4.198, 7.838], [7.441, 10.184, 1.755], [3.557, 8.701, 5.195], [5.258, 1.078, 4.103], [2.615, 7.857, 2.603], [7.124, 0.606, 5.988], [4.265, 10.756, 6.181], [6.274, 6.195, 6.198]], "Ta": [[1.033, 7.316, 7.944], [2.21, 2.75, 1.304], [0.492, 4.597, 9.584], [10.784, 9.49, 5.786], [10.074, 7.401, 3.418], [7.928, 1.011, 1.533], [5.973, 4.289, 6.517], [8.137, 3.358, 9.384], [4.67, 1.577, 0.028], [7.838, 10.947, 7.763], [8.557, 6.128, 0.933], [3.434, 9.223, 1.152], [1.794, 6.321, 1.535], [6.513, 7.688, 7.26], [5.318, 2.838, 3.38], [2.833, 3.533, 6.109], [2.502, 7.336, 4.548], [10.584, 1.409, 3.547]], "Ti": [[6.81, 8.587, 2.601], [2.162, 1.58, 8.896], [3.573, 7.058, 9.919], [5.202, 4.809, 0.071], [0.381, 8.989, 0.261], [7.942, 10.442, 4.938], [9.306, 7.944, 8.953], [5.139, 6.293, 2.683], [10.851, 4.778, 4.364], [3.295, 9.431, 7.252], [10.519, 1.285, 10.711], [4.741, 0.976, 7.555], [4.648, 10.371, 4.35]]}}, "run_times": ["melt and quench on the learned potential PET-MAD-S 1.6 (with VASP's single points, to correct its pressure), 6 runs (102 atoms): 4,856 to 12,454 s each on 4 vCPUs (AMD EPYC, Intel Xeon).", "r²SCAN+rVV10 relaxation in VASP, 6 runs (102 atoms): 874 to 2,028 s each on 16 vCPUs (AMD EPYC, Intel Xeon).", "r²SCAN response to a field in VASP, 4 runs (102 atoms): 1,545 to 2,918 s each on 16 vCPUs (AMD EPYC, Intel Xeon).", "r²SCAN+rVV10 force constants in VASP, 4 runs (102 atoms): 640 to 1,084 s each on 16 vCPUs (AMD EPYC).", "r²SCAN+rVV10 elastic constants in VASP, 6 runs (102 atoms): 1,020 to 2,391 s each on 16 vCPUs (AMD EPYC, Intel Xeon).", "HSE06 levels in VASP, 4 runs (102 atoms): 311 to 452 s each on 16 vCPUs (AMD EPYC).", "r²SCAN optical spectrum in VASP, 4 runs (102 atoms): 550 to 1,140 s each on 16 vCPUs (AMD EPYC, Intel Xeon)."]}